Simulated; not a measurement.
{"formula": "VCrRuGa", "space_group": "F-43m", "property": "Mössbauer parameters", "of": {"nucleus": "99Ru"}, "method": {"name": "r²SCAN", "program": "dft", "known_error": "In our tests its isomer shifts missed 11 measured ones by 0.06 mm/s on average, of a range of 1.9."}, "notes": ["The parameters are for atoms at rest. Velocities are for the γ ray of 89.4 keV.", "The hyperfine field rests on the calculated magnetic order, leaves out its orbital and dipolar parts, which can be as large, and isn't given as a value. In our tests on two oxides, with parallel spins, it was 0.9 and 2.9 times the measured one.", "The isomer shift is against Ru metal, from the density at the nucleus by a straight line that is fitted to the measured shifts of 11 sites. Four of those are complex ions, which we calculated in salts of our own choice.", "The remaining notes are on the crystal's structure and ground state.", "r²SCAN puts the magnetic metals Cr, Fe and Co too low in energy beside many of their compounds, so one that has been made can seem unstable, most of all where that element is among its competing phases.", "r²SCAN can give a metal moments that are too large, or that the real one lacks, and can choose the wrong order."], "values": {"sites": {"Ru": {"isomer_shift_mm_per_s": -0.24, "quadrupole_coupling_mm_per_s": 0, "contact_hyperfine_field_T": null}}}, "structure": {"cell": {"a": 5.991}, "sites": [["V", "4a", 0, 0, 0], ["Cr", "4c", 0.25, 0.25, 0.25], ["Ru", "4d", 0.75, 0.75, 0.75], ["Ga", "4b", 0.5, 0.5, 0.5]], "relaxed_in": "r²SCAN", "starting_structure": "a calculated one from the Open Quantum Materials Database"}, "ground_state": {"method": "r²SCAN", "program": "dft", "energy_above_hull_meV_per_atom": 13, "magnetic_order": "ferrimagnetic"}, "notes_on_the_results": {"notes": ["At Ru the calculation gives a contact hyperfine field of −21.1 T, counted as positive along the crystal's net spin moment.", "By Löwdin's projections, Ru's d orbitals hold 7.44 electrons. These counts move charge from anions to cations, so they compare only between sites with like neighbours, and to about 0.03 electron."]}, "run_times": {"this_property": ["r²SCAN single point with electric field gradients (4 atoms, 26×26×26 k-mesh, spin-polarised): 49 s on 16 vCPUs (AMD EPYC).", "r²SCAN single point with electric field gradients (4 atoms, 19×19×19 k-mesh, spin-polarised): 48 s on 4 vCPUs (AMD EPYC).", "r²SCAN single point (4 atoms, 16×16×16 k-mesh, spin-polarised): 35 s on 4 vCPUs (AMD EPYC).", "Together these used 19 vCPU-minutes."]}}